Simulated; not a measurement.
{"formula": "ZnInGaO4", "space_group": "R3m", "property": "a dopant's or impurity's charge states, levels and formation energy", "of": {"defect": "Ca on In's site"}, "series": ["Guests on In's site in ZnInGaO4 (R3m)", "Ca on In's site in different crystals"], "results": {"r²SCAN": {"method": {"name": "r²SCAN supercell at one k-point, searched from several starting structures in PBEsol, corrected for its size, and set against HSE06's band edges, with the energies of the states that are stable or nearly so from a larger supercell of 175 atoms", "program": "VASP 6.6.1 for the supercells and the alignment of the band edges, and our DFT code for the host's permittivities, gap in HSE06 and competing phases, with our own scripts for the search, the relaxations and the size correction", "known_error": "As it's run here, 23 levels of single acceptors were 0.20 eV from measured ones on average, or 48% of their mean depth, and mostly too deep. It gave no value for 1 more, which may be the harder ones. The tests of the method as it's run here weren't blind: the calculation, and our rules for which values count, were refined after results on those cases had been seen, though nothing was fitted to them. With earlier builds and no larger supercell, a blind test missed our pass mark on 15 acceptors, whose depths were 0.20 eV from measured ones on average (75% of the mean depth), and mostly too large. Localised holes have come out as much as 0.8 eV too deep, which for Zn in Ga₂O₃ was 108% of the measured depth. Formation energies were checked only for 8 interstitial 3d metals in Si, and were 0.43 eV (16%) from measured ones on average, and mostly too low.", "formation_energies": "They are VASP's, all raised by 0.01 eV, which is our DFT code's difference from it on single points at a charge of −1, each with its own elements. That is because VASP's PAW files here are lighter."}, "values": {"host_band_gap_in_HSE06_eV": 3.03, "stable_charges": [1, 0, -1], "transition_levels": [{"charges": "+1/0", "above_valence_band_eV": null, "below_conduction_band_eV": null}, {"charges": "0/-1", "rests_on": "the carrier's orbital in the distorted cell without it, which avoids self-interaction", "above_valence_band_eV": 0.65, "below_conduction_band_eV": 2.38, "kind": "hole localised at the defect"}], "formation_energy_with_fermi_level_at_valence_band_top_eV": {"+1": 2.03, "0": 2.04, "-1": 2.69}, "formation_energy_with_fermi_level_in_mid_gap_eV": 1.18, "growth_for_these_energies": {"favours_the_defect": "most", "chemical_potentials_from_elements_at_0_K_eV": {"Ca": -5.47, "In": -2.98}, "in_equilibrium_with": ["the phases into which the crystal would decompose, in its place", "O₂ gas at 1000 K and 1 bar", "solid In₂O₃ from the Materials Project", "solid CaIn₂O₄ (structure by analogy)"]}, "unpaired_electrons": {"+1": 0, "0": 1, "-1": 0}, "further_charges_may_be_stable": true}, "bader_charges": {"method": "Bader's partition of r²SCAN's density in our DFT code, on VASP's structures and spins, in units of e. They are usually much smaller than formal charges.", "by_the_cell's_charge": {"+1": {"guest": 1.59, "atom_that_it_replaces": 1.96, "nearest_neighbours": [{"element": "O", "count": 6, "mean_charge": -1.23, "in_the_perfect_crystal": -1.31}]}, "−1": {"guest": 1.58, "atom_that_it_replaces": 1.96, "nearest_neighbours": [{"element": "O", "count": 6, "mean_charge": -1.34, "in_the_perfect_crystal": -1.31}]}}}, "second_code": {"method": "Our DFT code repeated the stable states in r²SCAN as single points on VASP's structures and spins, with its own PAW files and its own energies of the elements. It then searched each for a lower electronic state, with the spin free and the atoms held. The structures, the band edges, any change in a larger supercell and any hydrogen-like estimate are taken from the first calculation, so those aren't checked. For a localised carrier only the closed shell at its structure was repeated, since its energy is taken from that.", "levels_above_valence_band": {"(0/−1)": {"VASP_eV": 0.65, "dft_eV": 0.63, "difference_as_percent_of_the_gap": -0.6}}, "formation_energy_from_the_elements_in_mid_gap": {"VASP_eV": -1.31, "dft_eV": -1.31, "difference_as_percent": 0.5}, "search_by_charge": {"+1": "It found no state more than 0.05 eV lower.", "−1": "It found no state more than 0.05 eV lower."}}}, "HSE06": {"method": {"name": "HSE06 supercell at one k-point, with the atoms relaxed from where r²SCAN left them after a search in PBEsol, and corrected for its size, with r²SCAN's changes of energy in a larger supercell of 175 atoms", "program": "Our DFT code, after the semilocal runs in VASP 6.6.1, with our own scripts for the search, the relaxations and the size correction", "known_error": "As it's run here, 22 levels of single acceptors were 0.12 eV from measured ones on average, or 29% of their mean depth. It gave no value for 2 more, which may be the harder ones. The tests of the method as it's run here weren't blind: the calculation, and our rules for which values count, were refined after results on those cases had been seen, though nothing was fitted to them. It usually binds a localised hole less deeply than the study in r²SCAN does."}, "values": {"host_band_gap_eV": 3.06, "stable_charges": [1, -1], "transition_levels": [{"charges": "+1/-1", "above_valence_band_eV": 0.5, "below_conduction_band_eV": 2.56}], "further_charges_may_be_stable": true}}, "DD-RSH-CAM": {"method": {"name": "DD-RSH-CAM supercell at one k-point, with the atoms relaxed from where r²SCAN left them after a search in PBEsol, and corrected for its size, with r²SCAN's changes of energy in a larger supercell of 175 atoms", "program": "Our DFT code, after the semilocal runs in VASP 6.6.1, with our own scripts for the search, the relaxations and the size correction", "known_error": "As it's run here, 20 levels of single acceptors were 0.53 eV from measured ones on average, or 122% of their mean depth, and mostly too deep. We count that as a miss. It gave no value for 4 more, which may be the harder ones. The tests of the method as it's run here weren't blind: the calculation, and our rules for which values count, were refined after results on those cases had been seen, though nothing was fitted to them. Localised holes have come out over 1 eV too deep, which for Li in MgO is over 150% of the measured depth."}, "values": {"host_band_gap_eV": 4.49, "stable_charges": [1, 0, -1], "transition_levels": [{"charges": "+1/0", "above_valence_band_eV": 1.63, "below_conduction_band_eV": 2.85}, {"charges": "0/-1", "above_valence_band_eV": 1.64, "below_conduction_band_eV": 2.85}], "capture_of_a_carrier": {"charge_before": 0, "captures": "electron", "zero_phonon_line_eV": 2.85, "relaxation_energy_eV": 1.3, "mean_phonon_energy_meV": 43, "huang_rhys_factor": 30.4, "classical_barrier_to_nonradiative_capture_eV": 0.46, "emission_peak_if_radiative_eV": 1.54, "emission_width_at_300_K_eV": 0.67}, "further_charges_may_be_stable": true}}}, "formation_energy_from_the_elements_in_mid_gap": {"about": "The guest comes from its element at 0 K, and any atom that it replaces returns to its own, so no compound limits their chemical potentials. The Fermi level is in the middle of HSE06's gap, and each method has its own lowest charge there. The elements have r²SCAN's structures and magnetic orders in each method, but for weak moments and moves worth under 0.05 eV, and any change that r²SCAN found in a larger supercell is added in each. Unless it's noted otherwise, the r²SCAN and rev-vdW-DF2 values are VASP's, shifted by our DFT code's difference from it on single points in r²SCAN. The HSE06 value comes from the same code and supercells as its levels, with no dispersion forces. The rev-vdW-DF2 value comes from single points in VASP on r²SCAN's structures and spins, at each charge within 0.5 eV of the lowest in r²SCAN. HSE06's and rev-vdW-DF2's formation energies haven't been checked against measurements.", "r²SCAN": {"program": "VASP, shifted towards our DFT code", "charge": -1, "energy_eV": -1.31}, "HSE06": {"program": "our DFT code", "charge": -1, "energy_eV": -1.36, "by_charge_with_fermi_level_at_valence_band_top_eV": {"+1": -0.82, "−1": 0.17}}, "rev-vdW-DF2": {"program": "VASP, shifted towards our DFT code", "charge": -1, "energy_eV": -1.55}, "agreement": {"on_the_sign": "they agree", "spread_eV": 0.24, "spread_as_percent_of_the_mean_size": 17}}, "explaining_quantities": {"about": "These are for the first supercell, and the charges that came out stable, except those whose energy is only an estimate. Each functional relaxes from the last one's structure, and stops once it's predicted to gain under 8 meV more (16 in r²SCAN, after its first step), so distances may be a few hundredths of an Å off its own minimum, or still the last one's. One k-point can split bonds that should be equal, by as much as 6% for a soft centre in a narrow gap, and so a splitting of that size doesn't show a real distortion. A guest's move off its site may be false too. Orbitals are Kohn–Sham ones at the supercell's one k-point, which misses the band edges, and count from that functional's own valence-band top with no correction for the cell's charge, so they aren't transition levels. The nearest atoms needn't all be bonded.", "host_band_edges_on_r²SCAN's_structure_with_the_mean_potentials_aligned": {"r²SCAN": {"valence_band_top_eV": 0.0, "conduction_band_bottom_eV": 1.76}, "HSE06": {"valence_band_top_eV": -0.96, "conduction_band_bottom_eV": 2.07}}, "host_static_permittivity_in_r²SCAN_principal_values": [9.4, 9.4, 13.0], "r²SCAN": {"moments_and_shares": "within VASP's atomic spheres", "nearest_atoms_of_the_replaced_atom_Å": {"O": [2.18, 2.19, 2.19, 2.19, 2.19, 2.19]}, "by_charge": {"+1": {"nearest_atoms_Å": {"O": [2.29, 2.3, 2.31, 2.31, 2.32, 2.78]}, "guest_off_its_site_Å": 0.07, "the_cell's_moment_μB": 0, "highest_filled_orbital": {"eV": -0.14, "percent_on_the_guest": 0}, "lowest_empty_orbital": {"eV": 2.7, "percent_on_the_guest": 2}}, "0": {"nearest_atoms_Å": {"O": [2.3, 2.3, 2.31, 2.31, 2.31, 2.4]}, "guest_off_its_site_Å": 0.02, "largest_move_of_a_host_atom_Å": 0.23, "percent_of_the_trapped_carrier_on_the_guest": 0}, "-1": {"nearest_atoms_Å": {"O": [2.32, 2.32, 2.32, 2.32, 2.32, 2.32]}, "guest_off_its_site_Å": 0.0, "largest_move_of_a_host_atom_Å": 0.14, "the_cell's_moment_μB": 0, "highest_filled_orbital": {"eV": -0.12, "percent_on_the_guest": 0}, "lowest_empty_orbital": {"eV": 2.89, "percent_on_the_guest": 0}}}}, "HSE06": {"moments_and_shares": "Hirshfeld's and Voronoi's, in our DFT code", "nearest_atoms_of_the_replaced_atom_Å": {"O": [2.18, 2.18, 2.18, 2.18, 2.19, 2.19]}, "by_charge": {"+1": {"nearest_atoms_Å": {"O": [2.29, 2.3, 2.3, 2.85]}, "guest_off_its_site_Å": 0.07, "largest_move_of_a_host_atom_Å": 0.95, "the_cell's_moment_μB": 0, "highest_filled_orbital": {"eV": -0.07, "percent_on_the_guest": 0}, "lowest_empty_orbital": {"eV": 4.1, "percent_on_the_guest": 1}}, "-1": {"nearest_atoms_Å": {"O": [2.31, 2.31, 2.31, 2.31, 2.31, 2.31]}, "guest_off_its_site_Å": 0.01, "largest_move_of_a_host_atom_Å": 0.14, "the_cell's_moment_μB": 0, "highest_filled_orbital": {"eV": -0.08, "percent_on_the_guest": 0}, "lowest_empty_orbital": {"eV": 4.21, "percent_on_the_guest": 0}}}}, "DD-RSH-CAM": {"moments_and_shares": "Hirshfeld's and Voronoi's, in our DFT code", "nearest_atoms_of_the_replaced_atom_Å": {"O": [2.18, 2.18, 2.18, 2.18, 2.19, 2.19]}, "by_charge": {"+1": {"nearest_atoms_Å": {"O": [2.26, 2.3, 2.3, 2.31, 2.88]}, "guest_off_its_site_Å": 0.08, "largest_move_of_a_host_atom_Å": 1.0, "the_cell's_moment_μB": 0, "highest_filled_orbital": {"eV": 0.06, "percent_on_the_guest": 0}, "lowest_empty_orbital": {"eV": 5.58, "percent_on_the_guest": 1}}, "0": {"nearest_atoms_Å": {"O": [2.21, 2.32, 2.32, 2.56]}, "guest_off_its_site_Å": 0.16, "largest_move_of_a_host_atom_Å": 0.24, "the_cell's_moment_μB": 1, "moment_on_the_guest_μB": 0.03, "highest_filled_orbital": {"eV": 0.0, "percent_on_the_guest": 0}, "lowest_empty_orbital": {"eV": 3.61, "percent_on_the_guest": 4}}, "-1": {"nearest_atoms_Å": {"O": [2.31, 2.31, 2.32, 2.32, 2.32, 2.32]}, "guest_off_its_site_Å": 0.01, "largest_move_of_a_host_atom_Å": 0.14, "the_cell's_moment_μB": 0, "highest_filled_orbital": {"eV": 0.04, "percent_on_the_guest": 0}, "lowest_empty_orbital": {"eV": 5.7, "percent_on_the_guest": 0}}}}}, "structure": {"host": {"relaxed_in": "r²SCAN", "relaxed_by": "our DFT code", "cell": {"a": 3.311, "c": 25.765}, "sites": [["Zn", "3a", 0, 0, 0], ["In", "3a", 0, 0, 0.2157], ["Ga", "3a", 0, 0, 0.4317], ["O", "3a", 0, 0, 0.0977], ["O", "3a", 0, 0, 0.3553], ["O", "3a", 0, 0, 0.5074], ["O", "3a", 0, 0, 0.9235]], "starting_structure": "a calculated one from the Materials Project"}, "defect_in_r²SCAN": {"supercell_vectors_Å": [[-4.966, -8.601, 0.0], [4.966, -8.601, 0.0], [-1.655, -4.779, 8.588]], "the_16_nearest_atoms_from_the_guest_by_charge_Å": {"+1": [["O", 1.72, 0.99, 1.14], ["O", 0.01, 2.01, -1.1], ["O", -1.75, -1.07, -1.05], ["O", -1.8, 0.99, 1.05], ["O", 1.76, -1.02, -1.1], ["O", 0.55, -2.21, 1.58], ["O", -0.06, -0.02, -2.98], ["In", 1.57, 2.86, 0.15], ["In", 3.28, -0.01, 0.1], ["In", -1.69, 2.83, -0.04], ["In", -3.36, 0.0, -0.03], ["In", 1.74, -2.93, -0.12], ["In", -1.79, -2.95, -0.14], ["Ga", -0.12, 1.9, -2.98], ["Ga", 1.61, -0.94, -3.02], ["Zn", 1.6, 0.98, 3.06]], "0": [["O", -0.02, -2.03, 1.08], ["O", 1.75, 1.03, 1.08], ["O", -0.05, 2.04, -1.07], ["O", -1.8, -0.98, -1.08], ["O", 1.76, -1.01, -1.11], ["O", -1.77, 1.02, 1.25], ["O", -0.01, 0.01, -2.93], ["In", 1.64, -2.85, 0.0], ["In", 3.29, 0.01, 0.0], ["In", -1.67, -2.86, -0.02], ["In", 1.64, 2.88, -0.02], ["In", -1.67, 2.89, 0.04], ["In", -3.34, -0.01, 0.04], ["Ga", -0.02, 1.93, -2.99], ["Ga", -1.68, -0.94, -2.99], ["O", -0.01, 0.0, 3.56]], "-1": [["O", -1.77, 1.02, 1.09], ["O", 1.77, -1.02, -1.1], ["O", 0.0, 2.05, -1.1], ["O", -1.77, -1.03, -1.1], ["O", 0.0, -2.04, 1.1], ["O", 1.77, 1.03, 1.1], ["O", 0.0, 0.0, -2.99], ["In", 1.65, -2.87, 0.01], ["In", 3.31, 0.0, 0.01], ["In", -1.65, -2.87, 0.01], ["In", -3.31, 0.0, 0.0], ["In", 1.65, 2.87, 0.01], ["In", -1.66, 2.87, 0.0], ["Ga", 0.0, 1.92, -3.0], ["Ga", -1.67, -0.96, -3.0], ["Ga", 1.67, -0.96, -3.0]]}}}, "notes": {"on all the methods": ["Charges from +1 to −1 were calculated, in a supercell of 63 atoms whose images lie 9.9 Å apart. There, at one mean-value k-point, away from Γ, VASP relaxed 46 defect structures with PBEsol, and then, with r²SCAN, the best at each charge that the defect held. A relaxation stops, often at its first step in the second functional, once it is predicted to gain under 4 meV more in the first or 8 meV in the second (16 after its first step), and that gain is counted. One that runs out of steps may have up to 50 meV left. The size correction (after Kumagai and Oba) uses a static permittivity of 9.4 to 13.0 by axis. Of the structures in PBEsol, 16 began from random distortions, at charges of +1 and −1, and twelve of these came to no usable end. Where PBEsol left other forms near the best there, the lowest few were relaxed in r²SCAN too. Next, one in PBEsol began from the best structure of a nearby charge. Last, at +1, twelve in PBEsol began with two of the host's O atoms joined, which led to a lower state at a charge of +1. That stage, with its finds carried to nearby charges, lowered the first supercell's own state by 0.41 eV at +1.", "The search didn't go past a charge of +1, at which two O are bonded to each other. Such a state can often take a further hole, so a higher charge may be stable.", "This Ca has no valence electron left to give once the defect's charge is −1, so at +1 the further holes are on the host's atoms.", "Only the nearest neighbours are listed, so longer bonds may be left out.", "Every value leaves out spin–orbit coupling, which in r²SCAN narrows the host's gap by 0.02 eV (1%).", "The host was relaxed with its symmetry kept. On a coarser k-mesh that both codes took, VASP's gap with the supercell's PAW files differs from our DFT code's in HSE06 by −0.051 eV (−1.7%), and in DD-RSH-CAM by −0.065 eV (−1.5%). The conduction-band bottom is set by our DFT code's gap, so depths below it from VASP's cells would change by as much against VASP's own.", "DD-RSH-CAM's share of exact exchange comes from the electronic permittivity in r²SCAN, and wasn't made self-consistent. Fitted to the screening in the random-phase approximation on r²SCAN's bands, its inverse range is 1.45 Å⁻¹.", "The search can still miss a lower structure. In 91 settled defects of a random sample, twelve further random starting structures at each charge that they held lowered the least energy at some Fermi level by over 0.1 eV in 11, in r²SCAN's first supercell. The median of those falls was 0.4 eV (17% of the gap), and the largest 1.9 eV. Counting unstable charges too, 27 of 424 states fell by over 0.1 eV. This record's values include no such further random structures.", "At a charge of +1, the search's last stage replaced its earlier state, for a gain of under 0.5 eV. That earlier state could still be the lower in a larger supercell or a hybrid.", "To scale any error here, 0.1 eV is 3.3% of this crystal's gap in HSE06. The tests and other runs of ours that the methods' notes cite mostly used earlier builds of the programs."], "on r²SCAN": ["Aligned by the mean electrostatic potential, HSE06's valence-band top lies 0.96 eV below r²SCAN's, and its conduction-band bottom 0.32 eV above r²SCAN's, whose gap is 1.76 eV with the supercell's settings. Unless it is said below, a deep level stays put while those edges move, so its depth changes by that edge's shift.", "With r²SCAN, VASP also relaxed the states that are stable or nearly so in a larger supercell, of 175 atoms whose images lie 12.8 Å apart, and corrected them likewise. That changed their energies by −0.03 eV at +1, +0.01 eV at 0 with the hole trapped and −0.02 eV at −1. The results include those changes, while the structures and the relaxation that follows a capture are the first cell's. Any other charge takes the change of the nearest one that was repeated without a trapped carrier. Counting from the valence-band top, the first cell alone gave (0/−1) at 0.68 eV.", "The level (+1/0) isn't settled, since if the localised hole comes out too deep, it comes out too near the valence band. The crossing (+1/−1) doesn't depend on that, and lies 0.33 eV above the valence-band top. At the level (0/−1) the hole is localised on and around one Zn (one with 4 O neighbours). Its energy is taken from the orbital that it empties, in the distorted cell with that orbital filled, since r²SCAN would spread it out, and moves with the valence-band top from r²SCAN to HSE06.", "At a charge of −1, it has 6 O at 2.32 Å, where In had 6 O at 2.19 Å. At a charge of +1, it has 6 O at 2.29 to 2.78 Å, where In had 6 O at 2.19 Å, and 2 O atoms have moved 0.8 to 0.9 Å off their sites, and two O have formed a bond of 1.57 Å. At a charge of 0 the defect has the localised hole. 29% of its orbital is on one Zn, with 50% in all on four O nearby. The Zn's 4 bonds to O, of 1.93 to 2.00 Å, shorten by between 0.00 and 0.04 Å.", "These energies put the crystal 22 meV per atom above its competing phases of other formulas, which is within the functional's error, so it is taken as level with them, which narrows the chemical potentials' range or fixes them.", "The following capture's numbers are only for information, and aren't settled, since the carrier is loosely trapped, and in an earlier test in GaN such a one's emission came out 0.8 eV too low, or 23% of its gap. At a charge of 0 the defect can capture an electron from the conduction-band bottom, which frees 2.38 eV. The atoms then move, by 2.3 amu^½ Å in mass-weighted distance, and give 0.76 eV to phonons, so the emission peaks at 1.62 eV. Of that relaxation, 0.30 eV is the correction for the cell's size, mostly for the ions' polarisation beyond it. The motion and its forces are only those within the cell. By the forces that set off that motion, the phonons' mean energy is 57 meV, and so the Huang–Rhys factor is 13. That makes the band 0.49 eV wide at half its height in the cold, and 0.54 eV at 300 K. The two states' parabolas cross 0.87 eV up, which is the classical barrier to capture without light. Any error in HSE06's gap passes into these energies.", "By this method a hole also traps itself in the perfect crystal, by perhaps 0.25 eV, so no more than the rest of its depth binds it to the defect.", "These numbers aren't settled, and are only for information. Counted from the valence-band top, the runs put the level (+1/0) at 0.01 eV.", "O₂ is taken as no richer than at 1000 K and 1 bar, and all else is at 0 K. With the Fermi level less than 0.33 eV below the conduction-band bottom its energy is below zero, so it would form until it had pushed the Fermi level back.", "In GaN, two holes that spread as far over their neighbours as this one still came out about 0.2 eV too deep, or 6% of its gap, in the larger supercell. HSE06 often makes so wide a gap too narrow, by a few tenths of an eV or, in the widest, by over 2 eV, so levels may lie further from one edge or both than is given, and one just inside the true gap may be missed. The edges' error also passes into the formation energies of charged states, and of those with a shallow or localised carrier.", "The chemical potentials rest on energies at 0 K in r²SCAN, by our DFT code, of the elements, the host and any competing phases, each relaxed within its symmetry and searched for lower magnetic states in small cells. Those phases were picked from lists of known and predicted crystals by earlier calculations and learned potentials' estimates, so one may have been missed. Unmeasured cells that seem to be only the host with a little of the guest weren't counted.", "The potentials depend on a compound of which our lists have no measured structure. If it isn't really so stable, the defect would usually cost less.", "Between the charges +1 and −1 this Ca's Bader charge changes by only 0.01 e, so the carriers that make that difference probably lie mostly on the host's atoms."], "on HSE06": ["Our DFT code then relaxed the perfect cell and three of the defect's structures in HSE06, on the same lattice. The perfect cell's atoms moved by up to 0.01 Å, which gained 0.02 eV, and the defect's structures were given the same moves beforehand. The valence-band top and the gap of 3.06 eV are HSE06's by our DFT code for the crystal's own cell, whose atoms were relaxed likewise, but on a k-mesh and with its symmetry kept. That widened the gap by 0.03 eV.", "At each structure's end our DFT code searched for a lower electronic state, with the net spin free. The atoms were held in that search, so it can miss a state that is lower only once they have moved. For the states that count it found none more than 0.03 eV lower.", "With r²SCAN, VASP also relaxed the states that are stable or nearly so in a larger supercell, of 175 atoms whose images lie 12.8 Å apart, and corrected them likewise. That changed their energies by −0.03 eV at +1, +0.01 eV at 0 and −0.02 eV at −1. HSE06 wasn't run in that cell, and its energies at those charges are given the same changes. Any other charge takes the change of the nearest one that was repeated without a trapped carrier. Where its own hole is spread and not trapped, that state takes the change of the one without it.", "As the Fermi level rises through the gap, the defect's charge goes from +1 to −1. (+1/−1) lies 0.50 eV above the valence-band top and 2.56 eV below the conduction-band bottom. It takes more than one electron at once (negative U), and there the charge 0 lies 0.14 eV higher.", "Counting from the valence-band top, the study from r²SCAN's energies, in HSE06's gap of 3.03 eV on r²SCAN's structure, has (+1/0) unsettled at 0.01 eV; (0/−1) at 0.65 eV. That study's energy at a charge of 0 isn't plain r²SCAN's, whose self-interaction tends to spread a carrier. The trapped hole's energy is taken from its orbital, as calculated in the same structure without that carrier.", "At a charge of −1, it has 6 O at 2.31 Å, where In had 6 O at 2.18 Å.", "The defect's own relaxation in HSE06 gained 0.12 eV at +1, 0.03 eV at 0 and 0.02 eV at −1. With self-interaction taken out, the study in r²SCAN traps a hole 0.65 eV from the valence-band top, at a charge of 0. Methods can differ by half an eV or more on such a carrier, even on one structure.", "The following capture's numbers are only for information, and aren't settled, since one of its two states isn't counted as stable. At a charge of 0 the defect can capture an electron from the conduction-band bottom, which frees 2.70 eV. The atoms then move, by 2.1 amu^½ Å in mass-weighted distance, and give 0.70 eV to phonons, so the emission peaks at 2.00 eV. Of that relaxation, 0.28 eV is the correction for the cell's size, mostly for the ions' polarisation beyond it. The motion and its forces are only those within the cell. By the forces that set off that motion, the phonons' mean energy is 51 meV, and so the Huang–Rhys factor is 14. That makes the band 0.45 eV wide at half its height in the cold, and 0.51 eV at 300 K. The two states' parabolas cross 1.4 eV up, which is the classical barrier to capture without light. Any error in HSE06's gap passes into these energies. This capture is at the level (0/−1), 0.36 eV above the valence-band top and 2.70 eV below the conduction-band bottom. That isn't among the levels above, since the state at a charge of 0 misses being stable by 0.14 eV where it comes nearest. In that state, with one unpaired electron and 38% of the atoms' spin on one O, it has 6 O at 2.30 to 2.41 Å, where In had 6 O at 2.18 Å.", "HSE06 often makes so wide a gap too narrow, by a few tenths of an eV or, in the widest, by over 2 eV, so levels may lie further from one edge or both than is given, and one just inside the true gap may be missed."], "on DD-RSH-CAM": ["Our DFT code then relaxed the perfect cell and three of the defect's structures in DD-RSH-CAM, on the same lattice. The perfect cell's atoms moved by up to 0.02 Å, which gained 0.06 eV, and the defect's structures were given the same moves beforehand. The valence-band top and the gap of 4.49 eV are DD-RSH-CAM's by our DFT code for the crystal's own cell, whose atoms were relaxed likewise, but on a k-mesh and with its symmetry kept. That widened the gap by 0.06 eV. DD-RSH-CAM's share of exact exchange falls from 100% at short range to 24% at long range, which is the inverse of the crystal's electronic permittivity, and is half way between at 0.3 Å.", "At each structure's end our DFT code searched for a lower electronic state, with the net spin free. The atoms were held in that search, so it can miss a state that is lower only once they have moved. For the states that count it found none more than 0.03 eV lower.", "With r²SCAN, VASP also relaxed the states that are stable or nearly so in a larger supercell, of 175 atoms whose images lie 12.8 Å apart, and corrected them likewise. That changed their energies by −0.03 eV at +1, +0.01 eV at 0 and −0.02 eV at −1. DD-RSH-CAM wasn't run in that cell, and its energies at those charges are given the same changes. Any other charge takes the change of the nearest one that was repeated without a trapped carrier. Where its own hole is spread and not trapped, that state takes the change of the one without it.", "As the Fermi level rises through the gap, the defect's charge goes from +1 to 0, then −1. (+1/0) lies 1.63 eV above the valence-band top and 2.85 eV below the conduction-band bottom. (0/−1) lies 1.64 eV above the valence-band top and 2.85 eV below the conduction-band bottom.", "Counting from the valence-band top, the study from r²SCAN's energies, in HSE06's gap of 3.0 eV, has (+1/0) unsettled at 0.01 eV; (0/−1) at 0.65 eV. That puts (0/−1) 2.38 eV below HSE06's conduction-band bottom. That study's energy at a charge of 0 isn't plain r²SCAN's, whose self-interaction tends to spread a carrier. The trapped hole's energy is taken from its orbital, as calculated in the same structure without that carrier.", "At a charge of −1, it has 6 O at 2.32 Å, where In had 6 O at 2.18 Å. At a charge of 0, with one unpaired electron and 89% of the atoms' spin on one O, it has 6 O at 2.21 to 2.56 Å, where In had 6 O at 2.18 Å. At a charge of +1, it has 5 O at 2.26 to 2.31 Å, where In had 6 O at 2.18 Å (of which 1 O is now 2.93 Å away), and 2 O atoms have moved 0.8 to 1.0 Å off their sites, and two O have formed a bond of 1.47 Å.", "The defect's own relaxation in DD-RSH-CAM gained 0.24 eV at +1, 0.57 eV at 0 and 0.01 eV at −1. With self-interaction taken out, the study in r²SCAN traps a hole 0.65 eV from the valence-band top, at a charge of 0. Methods can differ by half an eV or more on such a carrier, even on one structure.", "At a charge of 0 the defect can capture an electron from the conduction-band bottom, which frees 2.85 eV. The atoms then move, by 3.2 amu^½ Å in mass-weighted distance, and give 1.30 eV to phonons, so the emission peaks at 1.54 eV. Of that relaxation, 0.31 eV is the correction for the cell's size, mostly for the ions' polarisation beyond it. The motion and its forces are only those within the cell. By the forces that set off that motion, the phonons' mean energy is 43 meV, and so the Huang–Rhys factor is 30. That makes the band 0.56 eV wide at half its height in the cold, and 0.67 eV at 300 K. The two states' parabolas cross 0.46 eV up, which is the classical barrier to capture without light. Any error in DD-RSH-CAM's gap passes into these energies. Stiff modes rule the phonons' mean energy, so the Huang–Rhys factor is a lower bound. This hybrid's light, as it's calculated here, wasn't checked against measurement.", "The charge 0 is stable by only 0.01 eV, which is within this method's error, so it may not be stable at all. In the study in r²SCAN, the last hole at a charge of +1 is bound hardly more deeply, if at all, than one that traps itself in the perfect crystal, which gains perhaps 0.25 eV with its self-interaction avoided. So it may belong or pass to the host, and that charge may not be stable. In our tests on oxides of Zn, Cd or main-group metals, DD-RSH-CAM's gap was usually wider than the measured one, in nine of them by 0.7 eV on average. So this gap may be too wide, and levels may lie nearer one edge or both than is given.", "The search can miss holes that are trapped on separate anions, and the hybrid was given a further start for them only where its notes say so, on one choice of atoms. So a state with several holes may lie lower than any here, by some tenths of an eV or more, which would move or add levels on the valence band's side."]}, "run_times": ["HSE06 single point, with a search for lower states, in our DFT code, 2 runs (63 atoms): 171 to 193 s each on 8 vCPUs (AMD EPYC, Intel Xeon).", "HSE06 relaxation, with a search for lower states, in our DFT code, 2 runs (63 atoms): 124 to 274 s each on 8 vCPUs (AMD EPYC).", "HSE06 band edges of the host in our DFT code (7 atoms): 11 s on 16 vCPUs (AMD EPYC).", "HSE06 relaxation of the host's own cell in our DFT code (7 atoms): 36 s on 8 vCPUs (AMD EPYC).", "HSE06 band edges of the host in our DFT code (7 atoms): 19 s on 8 vCPUs (AMD EPYC).", "HSE06 relaxation, with a search for lower states, in our DFT code, 2 runs (63 atoms): 14 to 25 s each on one H200.", "DD-RSH-CAM single point, with a search for lower states, in our DFT code (63 atoms): 296 s on 8 vCPUs (AMD EPYC).", "DD-RSH-CAM relaxation, with a search for lower states, in our DFT code, 2 runs (63 atoms): 214 to 437 s each on 8 vCPUs (AMD EPYC).", "DD-RSH-CAM band edges of the host in our DFT code (7 atoms): 19 s on 16 vCPUs (AMD EPYC).", "DD-RSH-CAM relaxation of the host's own cell in our DFT code (7 atoms): 60 s on 8 vCPUs (AMD EPYC).", "DD-RSH-CAM band edges of the host in our DFT code (7 atoms): 63 s on 8 vCPUs (Intel Xeon).", "DD-RSH-CAM relaxation, with a search for lower states, in our DFT code, 2 runs (63 atoms): 33 to 48 s each on one H200.", "DD-RSH-CAM single point, with a search for lower states, in our DFT code (63 atoms): 11 s on one H200.", "HSE06 single point of a reference in our DFT code, 2 runs (1 atoms): 13 to 26 s each on 8 vCPUs (AMD EPYC).", "r²SCAN single point, with a search for lower states, in our DFT code, 4 runs (63 atoms): 26 to 60 s each on 8 vCPUs (AMD EPYC, Intel Xeon).", "r²SCAN single point of a reference in our DFT code, 2 runs (1 atoms): 3 to 4 s each on 8 vCPUs (AMD EPYC)."]}